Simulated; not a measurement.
{"formula": "CaAg", "space_group": "Cmcm", "property": "phonon-limited electrical resistivity", "method": {"name": "Harmonic phonons and their coupling to the electrons by linear response in r²SCAN, without spin–orbit coupling, and then the Boltzmann equation, whose result our own script scales to the converged plasma energy", "program": "dft", "known_error": "In our tests it gave 0.35 to 1.6 times the measured resistivities of 37 compounds, and typically 0.85 times."}, "notes": ["The mesh of phonons stands for a supercell 11 Å wide. The electrons' smearing of 0.4 eV, with which the phonons were calculated, can hide a weak charge-density wave. For the sums over the Fermi surface, the phonons and their coupling were interpolated onto a much denser mesh.", "The resistivity that is given without an axis is the inverse of the conductivity's mean over directions, the mean free path is a mean too, and the plasma energy a root mean square.", "In our tests on 20 superconductors, λ in r²SCAN was typically 1.5 times the value inferred from experiment."], "caution": "Some of these results are doubtful; see the notes after them.", "values": {"resistivity_300K_microohm_cm": 11, "resistivity_by_axis_300K_microohm_cm": {"a": 15, "b": 14, "c": 7.5}, "resistivity_rise_300K_percent_per_K": 0.35, "resistivity_77K_microohm_cm": 2.2, "resistivity_of_8nm_wire_along_best_of_three_axes_300K_microohm_cm": 16, "current_weighted_mean_free_path_300K_nm": 14, "drude_lifetime_300K_fs": 17, "electronic_thermal_conductivity_by_wiedemann_franz_300K_W_per_m_K": 67, "plasma_energy_eV": 5.1, "plasma_energy_by_axis_eV": {"a": 4.4, "b": 4.6, "c": 6.0}, "root_mean_square_fermi_speed_1e6_m_per_s": 0.62, "states_of_both_spins_at_fermi_level_per_eV_per_atom": 0.68, "electron_phonon_coupling_lambda": 0.27, "transport_electron_phonon_coupling": 0.25, "phonon_energy_below_which_half_of_the_transport_coupling_lies_meV": 9.1, "phonon_energy_below_which_half_of_the_resistivity_at_77K_lies_meV": 8.3}, "structure": {"cell": {"a": 4.103, "b": 11.287, "c": 4.63}, "sites": [["Ca", "4c", 0, 0.1416, 0.25], ["Ag", "4c", 0, 0.4267, 0.25]], "relaxed_in": "r²SCAN", "starting_structure": "a measured one from the Crystallography Open Database"}, "ground_state": {"method": "r²SCAN", "program": "dft", "energy_above_hull_meV_per_atom": 0, "magnetic_order": "none"}, "notes_on_the_results": {"notes": ["The density of states is averaged over much less than 0.1 eV, and a mean over that range differs from it.", "In μΩ cm, the resistivity is 1207 times the transport coupling, λ_tr, over the square of the plasma energy in eV, times 0.98 for how fully 300 K excites the phonons, and times 0.94 for the rest: the current favours the states that scatter least, and the bands change within kT of the Fermi level. The rise with temperature and the value at 77 K are by Ziman's formula, which at 77 K lay 10 to 80% above the full Boltzmann equation in our tests.", "The wire is a square one along c, the best of three directions at right angles, whose walls scatter every electron diffusely. Wires in other directions may differ: in our two tests on cubic metals, they gave up to 7% more in NiAl, and about twice as much in ReO₃.", "The mean free path isn't scaled to the converged plasma energy, and its convergence with the mesh for the Fermi surface wasn't checked. With an eighth of the points on the mesh for the Fermi surface, the resistivity comes out within 1%, and the wire's differs by 1%. The full mesh's density of states is within 3% of the converged one. The phonons' own mesh wasn't refined. The phonons were calculated directly at none of the wavevectors that would double the primitive cell, so an instability there could be missed."]}, "run_times": {"this_property": ["r²SCAN single point (4 atoms, 96 k-points): 4 s on 4 vCPUs (AMD EPYC).", "r²SCAN relaxation (4 atoms, 420 k-points, 4 steps): 11 s on 4 vCPUs (AMD EPYC).", "r²SCAN relaxation (4 atoms, 1,944 k-points, 4 steps): 12 s on 16 vCPUs (AMD EPYC).", "r²SCAN DFPT electron–phonon coupling with its ground state, Boltzmann resistivity and Eliashberg equations (4 atoms, 405 k-points, 15-point q-mesh, 7,680-point fine k- and q-mesh): 17 min on 60 vCPUs (Intel Xeon).", "Together these used 17 vCPU-hours."]}}